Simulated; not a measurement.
{"formula": "SrNi3Ge2", "space_group": "C2/m", "property": "plasma frequency and Fermi velocity", "method": {"name": "r²SCAN", "program": "The DFT code and BoltzTraP2 26.3.1", "known_error": "In our tests on 28 metals, its plasma frequencies missed the measured ones by 13% in the median and were mostly too high, most of all in the magnets Fe and FeSn, at 1.7 and 2.6 times the measured."}, "notes": ["BoltzTraP2 interpolated the bands from 2360 irreducible k-points. The sums over the Fermi surface are at 300 K, without spin–orbit coupling. The plasma frequency is Drude's, unscreened. All electrons are taken to have one mean free path λ, which isn't calculated. Correlations that make electrons heavier are left out."], "caution": "The crystal's structure or ground state is in some doubt; see the notes after the results.", "values": {"plasma_frequency_eV": 3.32, "rms_fermi_velocity_1e5_m_per_s": 3.24, "resistivity_times_mean_free_path_1e-16_ohm_m2": 15.8, "lowest_plasma_frequency_eV": 2.26, "highest_plasma_frequency_eV": 3.93, "resistivity_times_mean_free_path_along_best_axis_1e-16_ohm_m2": 12.0, "resistivity_times_mean_free_path_along_worst_axis_1e-16_ohm_m2": 30.8}, "structure": {"cell": {"a": 15.102, "b": 3.913, "c": 7.318, "beta": 113.74}, "sites": [["Sr", "4i", 0.1528, 0, 0.0683], ["Ni", "4i", 0.0357, 0, 0.3759], ["Ni", "4i", 0.3169, 0, 0.5584], ["Ni", "4i", 0.4155, 0, 0.3608], ["Ge", "4i", 0.1824, 0, 0.6479], ["Ge", "4i", 0.4793, 0, 0.8009]], "relaxed_in": "r²SCAN", "starting_structure": "a calculated one from the Alexandria database"}, "ground_state": {"method": "r²SCAN", "program": "dft", "energy_above_hull_meV_per_atom": 52, "magnetic_order": "none"}, "notes_on_the_results": {"notes": ["The plasma frequency is 3.93 eV along b, 3.54 at 13° from a and 2.26 at 13° from the normal to the ab plane, with a root mean square of 3.32. On their own k-mesh, these sums have 0.66 states per eV and atom at the Fermi level.", "The resistivity times λ is 12.0 × 10⁻¹⁶ Ω m² along b, 13.5 at 12° from a and 30.8 at 12° from the normal to the ab plane, with a harmonic mean of 15.8.", "The remaining notes are on the crystal's structure and ground state.", "Another structure of this formula, one from the Materials Project in space group P6_3/mmc, lies 48 meV per atom below the crystal."]}, "run_times": {"this_property": ["r²SCAN single point with band energies, 9 runs (12 atoms, 240 k-points): from 25 s (bands at 112 k-points) to 70 s (bands at 787 k-points) on 16 vCPUs, summing to 5.5 min.", "BoltzTraP2, band interpolation and Boltzmann transport, 4 runs (12 atoms, 8 bands): from 3 s (112 irreducible k-points) to 31 s (2,360 irreducible k-points) on 4 vCPUs (AMD EPYC), summing to 45 s.", "Together these used 91 vCPU-minutes."]}}